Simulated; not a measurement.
{"formula": "MoMn4Al", "space_group": "F-43m", "property": "altermagnetism and spin splitting", "method": {"name": "r²SCAN", "program": "dft", "known_error": "Its classing of a given order agreed with a second analysis for all 137 antiferromagnets in our tests, so it is as sure as the calculated order and structure."}, "notes": ["The remaining notes are on the crystal's structure and ground state.", "r²SCAN can give a metal moments that are too large, or that the real one lacks, and can choose the wrong order."], "caution": "The crystal's structure or ground state is in some doubt; see the notes after the results.", "structure": {"cell": {"a": 6.842}, "sites": [["Mo", "4a", 0, 0, 0], ["Mn", "16e", 0.6243, 0.6243, 0.6243], ["Al", "4c", 0.25, 0.25, 0.25]], "relaxed_in": "r²SCAN", "starting_structure": "a calculated one from the Alexandria database"}, "values": {"is_altermagnet": false, "largest_spin_moment_within_a_sphere_μB": 2.63, "best_other_order_less_best_altermagnet_meV_per_magnetic_atom": -24}, "ground_state": {"method": "r²SCAN", "program": "dft", "energy_above_hull_meV_per_atom": 185, "magnetic_order": "antiferromagnetic"}, "notes_on_the_results": {"notes": ["In the calculated order, spins are opposed in 2/3 of the Mn–Mn pairs at 2.41 Å and in 2/3 at 2.43 Å. The real crystal's pattern can be another.", "It isn't an altermagnet, since a translation takes one spin's atoms to the other's, which makes the two spins' bands the same at every k-point. Of the orders that were searched, the best altermagnet lies 24 meV per Mn higher. That compares the best order of each sort on the structure and k-points of the search's rougher runs, and so leaves out what each gains by relaxing.", "The remaining notes are on the crystal's structure and ground state.", "In its magnetic order, a distortion strains the crystal by up to 1.6% and shifts atoms by up to 0.05 Å, which is averaged out in the structure that is given."]}}